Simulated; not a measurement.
{"property": "core-level binding energies and their shifts (XPS)", "surface": "bare β-Ga₂O₃(010)", "species": "HfCl4 (hafnium tetrachloride), after a reaction on the surface. It is split into Cl3Hf (bonded to the surface's Ga and O) and Cl (bonded to the surface's Ga). Within the adsorbate 1 Hf–Cl bond opened. Within the slab 3 Ga–O bonds opened and 3 Ga–O bonds formed.", "structure_from": "r²SCAN+rVV10 in our DFT code relaxed it, after a search with a learned potential. That search was for the whole adsorbate and met this product on the way, so other products may lie lower, and the barrier to it wasn't calculated. In that functional it lies at -4.47 eV from the clean slab and the free adsorbate.", "series": ["Core levels of the products of the adsorption of compounds of Hf on bare β-Ga₂O₃(010), changing the ligands", "Core levels of the products of the adsorption of the compounds MCl4 on bare β-Ga₂O₃(010), changing the central atom M", "Core levels of the products of the adsorption of HfCl4 on bare oxides, changing the oxide", "Core levels of the products of the adsorption of HfCl4 on β-Ga₂O₃(010), changing how the surface is ended"], "slab": "The slab was cut from the bulk crystal, with 6 planes, of which the lowest 2 are held. Its back is bare and relaxed. Here its cell has 48 Ga, 72 O, Hf and 4 Cl in all, on 1.37 nm², which makes 0.73 of the added species per nm². The clean face is metastable, as a rearranged form of a slab of 120 atoms lies about 1.2 eV lower in r²SCAN+rVV10.", "definition": "A binding energy is the energy that takes one electron out of that atom's core shell, with the other electrons relaxed and the nuclei held, as in the main line of an X-ray photoelectron spectrum (XPS). It counts from the clean face's vacuum level, with the substrate's own lines held where they are on the clean face, as spectra are aligned in practice. A measured spectrum counts from the sample's Fermi level, and so lies several eV lower, so it's the distances between the lines here, the substrate's included, that compare with one. A shift is this line less the other, so that a positive one is a higher binding energy. Its initial-state part is the change in the depth of the shell's Kohn–Sham level without a hole, and its final-state part is the rest, which is negative where the hole is better screened. Satellites, multiplets and vibrations are left out.", "method": "Plane-wave PAW DFT in VASP 6.6.1, in r²SCAN, HSE06 and PBEsol, all on that one structure, with a cutoff of 450 eV, real-space projectors, Gaussian smearing of 0.05 eV, the Γ point, and the Coulomb kernel cut off across the vacuum. The PAW files are Ga_d, O, Hf_sv_GW and Cl_GW. Each energy is the difference of two self-consistent total energies, with and without the hole (ΔSCF). The hole is spherical and has no spin, and the rest of the core is frozen. The runs have no spin. The electron leaves the slab. Our own classical correction turns the thin slab, with a hole in every cell, into a thick solid with one hole. It treats the hole as a charge in a layered dielectric (after Komsa and Pasquarello, Phys. Rev. Lett. 110, 095505, 2013), whose permittivity is the slab's own answer to a field in r²SCAN. With a hole the bands' fillings are held, with few or no empty bands, so VASP's warnings of too few bands and of their order are expected. The energy is minimised until a step gains under 3 meV, or for at most 16 steps (twice, if those still gain over 30), in PBEsol from the ground state's orbitals, and then in each other functional from the last one's. That aims at the state which grows out of the ground state, though where the hole pulls an empty level down, electrons can drift into it. Charges are Bader's, from critic2, and count the hole's own. They're only a rough guide to a shift, since a hole makes its atom's basin swell, and the border between two atoms of one element moves easily. So a species' gain of Bader electrons overstates what the hole draws from the slab, most of all where its atom is bonded to the surface. A bond here is a distance within about 0.4 Å of the sum of two covalent radii.", "scale": "The calculation gives only differences, so each functional is made to match one measured line of each element, which no shift depends on: Hf 4f7/2 at 14.2 eV from the Fermi level in hafnium (as given by the X-Ray Data Booklet), with HSE06 made to match r²SCAN on HfCl4 gas instead; Cl 2p3/2 at 207.39 eV in HCl gas (as given by Beach, 1985); Ga 2p3/2 at 1116.4 eV from the Fermi level in gallium (as given by the X-Ray Data Booklet), with HSE06 made to match r²SCAN on GaMe3 gas instead; O 1s at 539.9 eV in H2O gas (as given by Ozaki et al., 2016). ", "known_errors": "Our lab check was on OH, water and small molecules on oxides, half of them on TiO₂. r²SCAN missed 14 measured shifts between two lines of one element in one sample by 0.30 eV on average, or 11% of their mean size (HSE06 by 0.31 eV and PBEsol by 0.29 eV), and by 1.1 at most, and had the right sign in 14 of the 14 of 0.2 eV or more. It missed 4 distances between lines of unlike elements by 0.34 eV on average, or 0.16% (HSE06 by 0.26 eV and PBEsol by 0.53 eV), and by 0.5 at most. That met our own marks. It had no case like this one, with such a species on this sort of substrate, so these values' errors may be larger. A transition metal's own line in a compound is less sure: r²SCAN missed 6 measured shifts of Ti, Cr, Fe and Co between gases by 0.45 eV on average, or 18% (HSE06 by 0.30 eV). The scale of Hf and Ga is set in a metallic crystal, and carries over to other materials less well. On such scales r²SCAN's binding energies of gases were off from measurements by -0.1 to +0.1 eV for Sn, -1.2 to -0.3 eV for Ti, -1.1 to -0.3 eV for Cr, +0.3 to +0.4 eV for Fe and +0.2 to +0.9 eV for Co (at most 0.3%), and no other element was tested. A distance between such a line and another element's has that error too, and shifts between like compounds should be surer. On the molecules by which we chose the PAW files, r²SCAN's shifts differed on average from those of all-electron PySCF, whose whole core relaxes, by 0.04 eV for Hf (2%; 3 molecules; 0.25 eV in the final-state part alone), 0.09 eV for Cl (3%; 7 molecules; 0.03 eV in the final-state part alone), 0.04 eV for Ga (2%; 4 molecules; 0.29 eV in the final-state part alone) and 0.03 eV for O (2%; 8 molecules; 0.05 eV in the final-state part alone). In tests on a few insulators and semiconductors, a line moved by 0.03 eV on average and 0.16 at most with the holes twice as far apart, at the same coverage (21 holes, in PBEsol); by 0.03 eV on average and 0.10 at most with a thicker slab (9 holes, in PBEsol); by 0.01 eV on average and 0.08 at most with a finer k-mesh (15 holes, in PBEsol); by 0.03 eV on average and 0.13 at most with a cutoff of 600 eV and exact projectors (9 holes, in r²SCAN). Between our thin slabs of one compound, the distance of the substrate's own lines from each other varies by up to about 0.4 eV (0.7 in SrTiO₃). No shift of a surface species from a free molecule was checked against measurements, and such a one also has the error of the face's vacuum level. The lines are for this coverage, and include the field of the species in the other cells. In three PBEsol tests outside metals, a quarter of the coverage moved a line by 0.14 to 0.37 eV, or 14 to 27% of the species' change to the vacuum level. A line also depends on its structure: bonds 0.02 Å shorter moved one molecule's Hf 4f by 0.22 eV.", "not_calculated": "The lines of 3 further sorts of atom in or beside the species.", "substrate": {"about": "Its own lines are of a hole on one atom near the clean slab's middle, which is only 4 Å under its outermost atoms, moved by their initial-state shifts to the mean of that element's atoms there.", "binding_energy_eV": {"Ga 2p3/2": {"r²SCAN": 1123.11, "HSE06": 1123.21, "PBEsol": 1122.89}, "O 1s": {"r²SCAN": 536.34, "HSE06": 536.29, "PBEsol": 536.42}}, "standard_deviation_of_those_atoms'_levels_in_r²SCAN_eV": {"Ga": 0.11, "O": 0.21}, "electronic_permittivity_in_the_slab's_middle_in_r²SCAN": 3.9, "change_of_the_vacuum_level_from_the_clean_face's_in_r²SCAN_eV": 0.59}, "lines": [{"line": "Hf 4f7/2", "atom": "Hf1", "which_is": "Hf in Cl3Hf, bonded to 3 Cl, and to 3 O of the surface", "atoms_like_it_with_itself": 1, "bond_lengths_ang": {"Cl": [2.36, 2.6, 2.65], "surface O": [1.94, 2.09, 2.19]}, "height_over_the_clean_face's_outermost_heavy_atom_ang": 1.5, "binding_energy_eV": {"r²SCAN": 22.27, "HSE06": 22.25, "PBEsol": 21.88}, "shifts": [{"from": "free HfCl4's Hf bonded to 4 Cl", "eV": {"r²SCAN": -2.0, "HSE06": -2.02, "PBEsol": -2.01}, "initial-state_part_in_r²SCAN_eV": -0.93, "final-state_part_in_r²SCAN_eV": -1.07}], "in_r²SCAN": {"bader_charge_without_and_with_the_hole_e": [2.5, 2.57], "species'_gain_of_bader_electrons_with_the_hole": 0.53, "correction_for_the_hole's_images_already_included_eV": 2.45}}, {"line": "Cl 2p3/2", "atom": "Cl2", "which_is": "Cl, bonded to 2 Ga of the surface", "atoms_like_it_with_itself": 1, "bond_lengths_ang": {"surface Ga": [2.22, 2.45]}, "height_over_the_clean_face's_outermost_heavy_atom_ang": 1.3, "binding_energy_eV": {"r²SCAN": 205.65, "HSE06": 205.68, "PBEsol": 205.62}, "shifts": [{"from": "free HfCl4's Cl bonded to Hf", "eV": {"r²SCAN": -0.48, "HSE06": -0.47, "PBEsol": -0.52}, "initial-state_part_in_r²SCAN_eV": 0.88, "final-state_part_in_r²SCAN_eV": -1.36}], "in_r²SCAN": {"bader_charge_without_and_with_the_hole_e": [-0.52, 0.1], "species'_gain_of_bader_electrons_with_the_hole": 0.3, "correction_for_the_hole's_images_already_included_eV": 2.32}}, {"line": "Cl 2p3/2", "atom": "Cl3", "which_is": "Cl in Cl3Hf, bonded to Hf, and to Ga of the surface", "atoms_like_it_with_itself": 2, "bond_lengths_ang": {"Hf": [2.65], "surface Ga": [2.25]}, "height_over_the_clean_face's_outermost_heavy_atom_ang": 1.8, "binding_energy_eV": {"r²SCAN": 204.71, "HSE06": 204.71, "PBEsol": 204.71}, "shifts": [{"from": "free HfCl4's Cl bonded to Hf", "eV": {"r²SCAN": -1.42, "HSE06": -1.44, "PBEsol": -1.43}, "initial-state_part_in_r²SCAN_eV": -0.21, "final-state_part_in_r²SCAN_eV": -1.21}], "in_r²SCAN": {"bader_charge_without_and_with_the_hole_e": [-0.61, 0.07], "species'_gain_of_bader_electrons_with_the_hole": 0.29, "correction_for_the_hole's_images_already_included_eV": 2.42}}, {"line": "Cl 2p3/2", "atom": "Cl4", "which_is": "Cl in Cl3Hf, bonded to Hf", "atoms_like_it_with_itself": 1, "bond_lengths_ang": {"Hf": [2.36]}, "height_over_the_clean_face's_outermost_heavy_atom_ang": 3.8, "binding_energy_eV": {"r²SCAN": 203.72, "HSE06": 203.72, "PBEsol": 203.79}, "shifts": [{"from": "free HfCl4's Cl bonded to Hf", "eV": {"r²SCAN": -2.41, "HSE06": -2.43, "PBEsol": -2.35}, "initial-state_part_in_r²SCAN_eV": -1.42, "final-state_part_in_r²SCAN_eV": -0.99}], "in_r²SCAN": {"bader_charge_without_and_with_the_hole_e": [-0.63, 0.1], "species'_gain_of_bader_electrons_with_the_hole": 0.29, "correction_for_the_hole's_images_already_included_eV": 2.68}}, {"line": "Ga 2p3/2", "atom": "Ga5", "which_is": "surface Ga bonded to 3 O, and to Cl of the species", "atoms_like_it_with_itself": 2, "bond_lengths_ang": {"O": [1.77, 1.86, 1.91], "species Cl": [2.31]}, "height_over_the_clean_face's_outermost_heavy_atom_ang": 0.1, "binding_energy_eV": {"r²SCAN": 1123.25, "HSE06": 1123.33, "PBEsol": 1123.03}, "shifts": [{"from": "the substrate's own line", "eV": {"r²SCAN": 0.14, "HSE06": 0.11, "PBEsol": 0.14}, "initial-state_part_in_r²SCAN_eV": 0.22, "final-state_part_in_r²SCAN_eV": -0.08}], "in_r²SCAN": {"bader_charge_without_and_with_the_hole_e": [1.84, 2.19], "correction_for_the_hole's_images_already_included_eV": 2.27}}, {"line": "Ga 2p3/2", "atom": "Ga6", "which_is": "surface Ga bonded to 3 O, and to Cl of the species", "atoms_like_it_with_itself": 1, "bond_lengths_ang": {"O": [1.82, 1.85, 1.91], "species Cl": [2.22]}, "height_over_the_clean_face's_outermost_heavy_atom_ang": 0.1, "binding_energy_eV": {"r²SCAN": 1123.81, "HSE06": 1123.91, "PBEsol": 1123.58}, "shifts": [{"from": "the substrate's own line", "eV": {"r²SCAN": 0.7, "HSE06": 0.69, "PBEsol": 0.69}, "initial-state_part_in_r²SCAN_eV": 0.79, "final-state_part_in_r²SCAN_eV": -0.09}], "in_r²SCAN": {"bader_charge_without_and_with_the_hole_e": [1.8, 2.14], "correction_for_the_hole's_images_already_included_eV": 2.24}}, {"line": "O 1s", "atom": "O7", "which_is": "surface O bonded to Ga, and to Hf of the species", "atoms_like_it_with_itself": 1, "bond_lengths_ang": {"Ga": [1.79], "species Hf": [1.94]}, "height_over_the_clean_face's_outermost_heavy_atom_ang": 1.1, "binding_energy_eV": {"r²SCAN": 535.62, "HSE06": 535.58, "PBEsol": 535.75}, "shifts": [{"from": "the substrate's own line", "eV": {"r²SCAN": -0.72, "HSE06": -0.71, "PBEsol": -0.67}, "initial-state_part_in_r²SCAN_eV": -0.61, "final-state_part_in_r²SCAN_eV": -0.11}], "in_r²SCAN": {"bader_charge_without_and_with_the_hole_e": [-1.17, -0.71], "correction_for_the_hole's_images_already_included_eV": 2.37}}, {"line": "Ga 2p3/2", "atom": "Ga8", "which_is": "surface Ga bonded to 4 O, and to Cl of the species", "atoms_like_it_with_itself": 1, "bond_lengths_ang": {"O": [1.88, 1.89, 1.96, 2.01], "species Cl": [2.25]}, "height_over_the_clean_face's_outermost_heavy_atom_ang": -0.3, "binding_energy_eV": {"r²SCAN": 1123.25, "HSE06": 1123.35, "PBEsol": 1123.04}, "shifts": [{"from": "the substrate's own line", "eV": {"r²SCAN": 0.14, "HSE06": 0.14, "PBEsol": 0.14}, "initial-state_part_in_r²SCAN_eV": 0.18, "final-state_part_in_r²SCAN_eV": -0.04}], "in_r²SCAN": {"bader_charge_without_and_with_the_hole_e": [1.89, 2.25], "correction_for_the_hole's_images_already_included_eV": 2.26}}, {"line": "O 1s", "atom": "O9", "which_is": "surface O bonded to 2 Ga, and to Hf of the species", "atoms_like_it_with_itself": 2, "bond_lengths_ang": {"Ga": [1.84, 2.01], "species Hf": [2.09]}, "height_over_the_clean_face's_outermost_heavy_atom_ang": -0.1, "binding_energy_eV": {"r²SCAN": 536.04, "HSE06": 536.01, "PBEsol": 536.13}, "shifts": [{"from": "the substrate's own line", "eV": {"r²SCAN": -0.3, "HSE06": -0.28, "PBEsol": -0.29}, "initial-state_part_in_r²SCAN_eV": -0.19, "final-state_part_in_r²SCAN_eV": -0.11}], "in_r²SCAN": {"bader_charge_without_and_with_the_hole_e": [-1.3, -0.8], "range_of_the_like_atoms'_initial-state_shifts_from_this_one_eV": [0.0, 0.13], "correction_for_the_hole's_images_already_included_eV": 2.29}}], "agreement_of_the_functionals": {"shifts_whose_sign_they_agree_on": 9, "shifts_whose_sign_they_disagree_on": 0, "their_mean_span": "0.03 eV, or 3% of the shifts' mean size"}, "clean_face's_top_atoms'_binding_energies_in_r²SCAN_eV": ["O bonded to 2 Ga, 0.0 Å deep: 535.48", "Ga bonded to 3 O, 0.4 Å deep: 1123.61", "O bonded to 3 Ga, 0.0 Å deep: 536.66", "Ga bonded to 4 O, 0.4 Å deep: 1123.31", "Ga bonded to 6 O, 1.5 Å deep: 1123.10", "O bonded to 4 Ga, 1.7 Å deep: 536.50", "Ga bonded to 4 O, 1.5 Å deep: 1122.93", "O bonded to 3 Ga, 1.7 Å deep: 536.18"], "structure": {"about": "In Å, with z along the outward normal. The atoms with lines are numbered, and the rest of the species and the slab's nearest atoms follow.", "cell_ang": [[11.595, 0.0, 0.0], [-2.913, 11.854, 0.0], [0.0, 0.0, 22.0]], "atoms": ["Hf1 0.00 0.00 0.00", "Cl2 1.64 4.98 -0.22", "Cl3 -0.31 -2.62 0.29", "Cl4 0.56 -0.15 2.29", "Ga5 -3.55 1.25 -1.38", "Ga6 -0.23 5.27 -1.39", "O7 0.83 1.70 -0.41", "Ga8 -1.12 -2.61 -1.81", "O9 -1.17 -0.61 -1.62", "Cl -2.22 1.25 0.52", "O -4.19 -0.40 -1.53", "Ga 1.76 1.23 -1.87", "O -1.84 4.44 -1.33", "Ga -1.07 0.48 -3.09", "O 0.37 5.43 -3.13", "O -4.04 3.04 -1.43", "O 0.15 -2.55 -3.20", "O -2.58 -2.67 -3.01", "O -2.51 1.64 -2.93", "O -1.05 6.99 -1.58", "O -1.28 -4.57 -1.74", "O 1.54 -0.59 -1.45", "Ga 2.96 6.48 -1.63", "Ga -2.73 6.22 -1.79", "O -5.54 1.68 -3.20", "Ga 0.14 7.37 -3.12", "O 0.46 1.47 -3.24", "Ga -1.06 -2.44 -4.74", "O -1.23 -0.52 -4.61", "Ga -2.53 3.58 -3.00", "Ga -2.90 -4.85 -2.77", "O 1.58 7.69 -1.67", "Ga -5.68 3.38 -2.06", "Ga -4.02 -1.49 -2.94"]}, "run_times": ["the ground state of a slab in VASP, in PBEsol and then r²SCAN and then HSE06, with its answer to a field (125 atoms): 3,745 s on 16 vCPUs (AMD EPYC).", "a core hole of a slab in VASP, in PBEsol and then r²SCAN and then HSE06, 9 runs (125 atoms): 2,098 to 3,503 s each on 16 vCPUs (AMD EPYC, Intel Xeon)."]}